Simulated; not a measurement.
{"formula": "BeP2O6", "space_group": "C222_1", "property": "large polarons", "method": {"name": "r²SCAN, by Fröhlich's model and Feynman's solution of it, from the band masses, the Born charges and the vibrations at Γ", "program": "dft", "known_error": "In our tests on six simple semiconductors and halides, the electrons' coupling lay within 20% of the value that follows from measurements in five (listed by Devreese, arXiv:cond-mat/0004497) and was half of it in CuCl (whose measured phonon we took from memory), and holes, edges of d or f bands and compounds of Pb, Bi or Po weren't tested."}, "notes": ["Masses are in electron masses, at the polar phonons' energy from each band edge, and α is the Fröhlich coupling. The model leaves out short-range forces, which can trap a carrier whatever its α.", "Here k is in the reciprocal vectors of the cell that is given.", "The remaining notes are on the crystal's structure and ground state.", "A real form can lie above another if it is made at high pressure or temperature. DFT can also misrank two forms, as r²SCAN puts rutile above anatase, and hcp Co above bcc.", "The gap in r²SCAN is typically 20 to 30% too narrow, by our tests."], "caution": "Some of these results are doubtful; see the notes after them.", "structure": {"cell": {"a": 10.16, "b": 9.907, "c": 9.063}, "sites": [["Be", "8c", 0.0948, 0.2391, 0.0432], ["P", "4a", 0.9123, 0, 0], ["P", "4b", 0, 0.4446, 0.25], ["P", "8c", 0.2332, 0.3778, 0.7899], ["O", "8c", 0.015, 0.1295, 0.5085], ["O", "8c", 0.0242, 0.3713, 0.1098], ["O", "8c", 0.1173, 0.4559, 0.7112], ["O", "8c", 0.1834, 0.2829, 0.9034], ["O", "8c", 0.1867, 0.0002, 0.3632], ["O", "8c", 0.1856, 0.1795, 0.1706]], "relaxed_in": "r²SCAN", "starting_structure": "a measured one from the Crystallography Open Database"}, "values": {"electron_frohlich_coupling": null, "electron_polaron_binding_meV": null, "electron_polaron_mass_m_e": null, "hole_frohlich_coupling": null, "hole_polaron_binding_meV": null, "hole_polaron_mass_m_e": null, "mean_longitudinal_polar_phonon_meV": null}, "ground_state": {"method": "r²SCAN", "program": "dft", "energy_above_hull_meV_per_atom": 11, "magnetic_order": "none"}, "notes_on_the_results": {"notes": ["A vibration at Γ is too near zero to tell whether the crystal would distort. It lies at 27i cm⁻¹, and its kinetic energy is 73% O and 26% P.", "ε∞ is 2.30. What follows is for the undistorted crystal, and leaves out any vibration that stays imaginary with the long wave's own field. By the others, 1/ε∞ − 1/ε₀, as a mean over directions, is 0.211. The longitudinal polar modes that screen most lie between 66 and 172 meV. Of all this, only ε∞ counts as a value.", "Electrons, at Γ: the conductivity mass is 0.59, and α uses ⟨√m⟩² = 0.59. Summed over the polar modes, α is 1.85, and with a mean phonon of 108 meV the length √(ħ/2mω) is 7.7 Å. The polaron is bound by 205 meV, and its mass is 0.83. None of these numbers for the electrons counts as a value, since the crystal may distort.", "Holes, at the zone-boundary point k = (1, 0, 0): the conductivity mass is 3.6, and α uses ⟨√m⟩² = 3.7. Summed over the polar modes, α is 4.67, and with a mean phonon of 108 meV the length √(ħ/2mω) is 3.1 Å. The polaron is bound by 542 meV, and its mass is 12. So heavy a carrier, with so short a length, may really be a small polaron, which this model doesn't describe. None of these numbers for the holes counts as a value, since the crystal may distort.", "The remaining notes are on the crystal's structure and ground state.", "The crystal lies 11 meV per atom above another structure of this formula, a measured one (COD 1007017) in space group P2_1/c."]}, "run_times": {"this_property": ["r²SCAN DFPT Γ-point phonons, permittivity and Born charges with their ground state (36 atoms, 32 k-points, further k-points of its own for the field's response): 93 s on 16 vCPUs (AMD EPYC).", "r²SCAN single point with band energies, 2 runs (36 atoms, 32 k-points, bands at 56 k-points): 25 to 29 s each on 16 vCPUs (AMD EPYC).", "Together these used 39 vCPU-minutes."]}}